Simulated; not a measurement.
{"formula": "CaYMo2O8", "space_group": "I-4", "property": "lattice thermal conductivity", "of": {"temperature_K": 300}, "method": {"name": "the phonons' Boltzmann equation with three-phonon, four-phonon and isotope scattering but none by spins, and wave-like tunnelling between branches, on forces from r²SCAN+U", "program": "The DFT code, phono3py 4.13 and FourPhonon 1.3, with our own scripts for the force constants and the isotopes' scattering", "known_error": "In our test of r²SCAN near 300 K on 44 crystals that are bonded in three dimensions, it lay typically 13% above single crystals' measured values and 50% above polycrystals', and one in ten was off by a factor of 2. None of those was a metal or a magnet, or held hydrogen. Our tests used an earlier version of our scripts."}, "notes": ["The crystal is taken as perfectly ordered, and any mixing of its elements on one kind of site, as in a solid solution, would usually lower the conductivity, and greatly if their masses differ widely.", "The conductivity is a mean over directions, for the perfect lattice as it is at 0 K, whether or not that survives to this temperature.", "The force constants were fitted to the forces in 58 randomly displaced supercells, with Born charges found by perturbation theory with PBEsol+U, on the crystal as relaxed in that, with a U of 4.38 eV on Mo.", "The strongest bonds set the cubic forces' share, which says little of a loosely held atom.", "The carriers' medians are weighted by the heat that each mode carries, and that of the free path needn't be the product of the other two. These medians follow whichever modes still carry the heat, so more scattering can raise them.", "Branches are counted from the lowest at each wavevector.", "The phonons' mesh has 810 wavevectors, and a listed mode's share of the heat is that of all its equivalent wavevectors together. The modes nearest Γ also stand for the longer waves that the mesh misses, so their shares, and those of the lowest frequencies, depend on the mesh.", "Tunnelling between branches is in the conductivity, and is left out of the shares of the heat and of the medians.", "An element's sites are numbered in the order in which the structure lists them.", "The heat capacity and the diffusivity too are the vibrations' alone.", "Wavevectors q are in the reciprocal axes of the conventional cell.", "The remaining notes are on the crystal's structure and ground state.", "The gap in r²SCAN+U may be too narrow, but a U on Mo or W can also open a gap in a crystal that is really a metal.", "r²SCAN+U can choose the wrong magnetic order, or give one to a crystal that really has none.", "A U can give moments to a compound with one d electron that really has none, as it does the metal SrVO₃, and VO₂, whose ions really pair."], "caution": "Some of these results are doubtful; see the notes after them.", "structure": {"cell": {"a": 5.195, "c": 11.231}, "sites": [["Ca", "2a", 0, 0, 0], ["Y", "2c", 0, 0.5, 0.25], ["Mo", "2b", 0, 0, 0.5], ["Mo", "2d", 0, 0.5, 0.75], ["O", "8g", 0.1589, 0.2414, 0.4148], ["O", "8g", 0.1729, 0.7568, 0.8311]], "relaxed_in": "r²SCAN+U (U = 2.7 eV on Mo)", "starting_structure": "a calculated one from the Alexandria database"}, "values": {"conductivity_W_per_m_K": 3.0, "conductivity_by_axis_W_per_m_K": {"a": 3.4, "b": 3.4, "c": 2.2}, "isotopically_pure_conductivity_W_per_m_K": 3.0, "conductivity_in_100_nm_grains_W_per_m_K": 2.5, "conductivity_by_axis_within_one_100_nm_grain_W_per_m_K": {"a": 2.8, "b": 2.8, "c": 1.8}, "frequency_below_which_heat_is_carried_in_100_nm_grains_cm-1": {"50%": 66, "90%": 245}, "percent_of_heat_by_the_lowest_three_branches_in_100_nm_grains": 70, "lattice_thermal_diffusivity_mm2_per_s": 1.2, "isochoric_heat_capacity_MJ_per_m3_K": 2.49, "heat_carriers": {"median_free_path_nm": null, "median_speed_km_per_s": 3.0, "median_lifetime_ps": null, "percent_of_heat_capacity_that_carries_half_the_heat": null}, "frequency_below_which_heat_is_carried_cm-1": {"50%": 56, "90%": 217}, "percent_of_heat_by_frequency_cm-1": {"0 to 50": 42, "50 to 100": 31, "100 to 150": 12, "150 to 200": 4, "200 to 250": 3, "250 to 300": 2, "300 to 350": 1, "over 350": 5}, "percent_of_heat_by_branch": {"1": 26, "2": 25, "3": 24, "4": 3, "5": 3, "6": 2, "7 to 36": 16}, "modes_that_carry_the_most_heat": [{"branch": 3, "at": "q = (1/9, 0, 0)", "equivalent_wavevectors": 4, "frequency_cm-1": 46, "speed_km_per_s": 6.5, "lifetime_ps": null, "percent_of_heat": null}, {"branch": 1, "at": "q = (1/9, 0, 0)", "equivalent_wavevectors": 4, "frequency_cm-1": 15, "speed_km_per_s": 5.5, "lifetime_ps": null, "percent_of_heat": null}, {"branch": 2, "at": "q = (1/9, 0, 1/5)", "equivalent_wavevectors": 8, "frequency_cm-1": 32, "speed_km_per_s": 3.4, "lifetime_ps": null, "percent_of_heat": null}, {"branch": 3, "at": "q = (1/9, 0, 1/5)", "equivalent_wavevectors": 8, "frequency_cm-1": 53, "speed_km_per_s": 5.7, "lifetime_ps": null, "percent_of_heat": null}, {"branch": 3, "at": "q = (0, 0, 1/5)", "equivalent_wavevectors": 2, "frequency_cm-1": 33, "speed_km_per_s": 5.3, "lifetime_ps": null, "percent_of_heat": null}, {"branch": 1, "at": "q = (1/9, 1/9, 1/5)", "equivalent_wavevectors": 8, "frequency_cm-1": 31, "speed_km_per_s": 3.9, "lifetime_ps": null, "percent_of_heat": null}, {"branch": 1, "at": "q = (1/9, 0, 1/5)", "equivalent_wavevectors": 8, "frequency_cm-1": 22, "speed_km_per_s": 3.6, "lifetime_ps": null, "percent_of_heat": null}, {"branch": 2, "at": "q = (1/9, 1/9, 1/5)", "equivalent_wavevectors": 8, "frequency_cm-1": 39, "speed_km_per_s": 3.3, "lifetime_ps": null, "percent_of_heat": null}], "heat_capacity_weighted_anharmonic_linewidth_percent_of_frequency": 3.1, "cubic_forces_at_classical_thermal_displacements_percent_of_harmonic": 15, "four_phonon_percent_of_heat_carrying_phonons_scattering": 7, "tunnelling_percent_of_conductivity": 15}, "ground_state": {"method": "r²SCAN+U", "program": "dft", "energy_above_hull_meV_per_atom": 28, "magnetic_order": "antiferromagnetic"}, "notes_on_the_results": {"notes": ["Those differ slightly, which adds to the error of any difference between the runs, and can by itself fail a check.", "The Born charges and ε∞ were averaged over the lattice's symmetry, which moved the charges by up to 16% of the largest one.", "The isotopes' scattering is by Tamura's formula, with each atom's density of modes from our own sum over 27,777 wavevectors, in place of phono3py's widths.", "The forces are those of the antiferromagnetic state that was calculated, at 0 K. Its spins or orbitals then have less symmetry than the crystal, so the fit averages the force constants over their domains, and misses the harmonic forces by 2.8%. Heat that the spins carry is left out, and so is their scattering of phonons. That scattering would lower the lattice's part, above all where the spins are disordered. In our test at 300 K, MnF₂, MnO and MnTe, and NiO and Fe₂O₃ with a U, came out at 0.7 to 1.4 times their measured conductivities, but Cr₂O₃ at 3.4 times.", "In a piezoelectric crystal single modes' lifetimes are sensitive to the dynamical quadrupoles, which are left out. So the listed modes have no lifetimes or shares of the heat, and only the speed is given for the carriers.", "The conductivity would be 7% higher without four-phonon scattering, and 2% lower in the relaxation-time approximation.", "Our own correction for the longest sound waves, which phono3py's mesh samples poorly, gives 12% of the conductivity.", "The grains' walls are taken to scatter every phonon. The conductivity in grains includes 0.45 W/(m K) of tunnelling, which was calculated again with the walls' scattering added to the modes' widths. The values by axis within one grain include tunnelling.", "Tunnelling isn't calculated again for the mean values without four-phonon scattering and with one isotope of each element, but is held at 0.45 W/(m K).", "By the fitted force constants, the lowest optical mode at Γ is 99 cm⁻¹, moving the atoms mostly along c, with 72% of its kinetic energy on Mo (50% on Mo2 and 21% on Mo1) and 18% on O (11% on O1); and the lowest mode of the waves that double the cell, at q = (1/2, 0, 1/2), is 45 cm⁻¹, with 55% of its kinetic energy on Mo (35% on Mo2 and 20% on Mo1), 29% on O (16% on O1 and 13% on O2) and 13% on Y. A mode can be low because its atoms are heavy, so these shares needn't show which atom is held most loosely.", "A separate calculation of its harmonic spectrum, by frozen waves, found no imaginary mode at its own wavevectors."]}, "run_times": {"this_property": ["Drawing of randomly displaced supercells: 2 s on 4 vCPUs (AMD EPYC).", "r²SCAN+U single point, 56 runs (spin-polarised): from 29 s (72 atoms, 8 k-points) to 4.9 min (120 atoms, 8 k-points) on 16 vCPUs, summing to 80 min.", "r²SCAN+U single point, 5 runs (spin-polarised): from 2.5 min (72 atoms, 8 k-points) to 7.4 min (120 atoms, 6 k-points) on 16 vCPUs (AMD EPYC), summing to 27 min.", "r²SCAN+U single point (120 atoms, 8 k-points, spin-polarised): 53 min on 32 vCPUs (Intel Xeon).", "r²SCAN+U single point, with its SCF unconverged (120 atoms, 8 k-points, spin-polarised): 25 min on 16 vCPUs (AMD EPYC).", "PBEsol+U single point, 3 runs (24 atoms, spin-polarised): from 12 s (40 k-points) to 58 s (140 k-points) on 16 vCPUs (AMD EPYC), summing to 87 s.", "PBEsol+U single point, 2 runs (24 atoms, 24 k-points, spin-polarised, light settings): 18 to 21 s each on 4 vCPUs (AMD EPYC).", "PBEsol+U search for the lowest filling of the orbitals, 2 runs (24 atoms, 12 k-points, spin-polarised, light settings): 16 to 88 s each on 4 vCPUs (AMD EPYC).", "PBEsol+U relaxation, 2 runs (24 atoms, spin-polarised): 28 s (72 k-points, 2 steps) and 54 s (40 k-points, 14 steps) on 16 vCPUs (AMD EPYC).", "PBEsol+U single point with band energies, 3 runs (24 atoms, 140 k-points, spin-polarised): from 46 s (bands at 30 k-points) to 70 s (bands at 131 k-points) on 16 vCPUs (AMD EPYC), summing to 2.8 min.", "PBEsol+U DFPT permittivity and Born charges with their ground state (24 atoms, 90 k-points, further k-points of its own for the field's response, spin-polarised): 2.9 min on 16 vCPUs (AMD EPYC).", "phono3py and FourPhonon, phonon Boltzmann transport with three-phonon scattering and randomly sampled four-phonon processes, after a fit of force constants to given forces (12 atoms, 810 three-phonon q-points): 4.2 min on 16 vCPUs (AMD EPYC).", "Together these used 67 vCPU-hours."]}}